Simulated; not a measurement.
{"formula": "Li2Cd3Br8", "space_group": "C2/m", "property": "electric field gradients and quadrupole couplings", "method": {"name": "r²SCAN+rVV10", "program": "dft", "known_error": "In our tests on 74 crystals, 83 quadrupole couplings of various elements lay typically 10% from the measured ones, and within 25% four times in five, though small ones can be far off."}, "notes": ["The gradients are for atoms at rest. Vzz is the tensor's principal value of largest size. A coupling is the size of eQVzz/h, for the isotope's tabulated quadrupole moment Q (Stone, IAEA, INDC(NDS)-0833, 2021). A site's number counts its element's sites in the structure's order.", "The remaining notes are on the crystal's structure and ground state.", "The gap of a halide in r²SCAN+rVV10 is typically 25 to 35% too narrow, by our tests."], "structure": {"cell": {"a": 13.518, "b": 8.092, "c": 6.939, "beta": 110.42}, "sites": [["Li", "4i", 0.3335, 0, 0.8801], ["Cd", "2a", 0, 0, 0], ["Cd", "4h", 0, 0.2617, 0.5], ["Br", "4i", 0.1243, 0, 0.7475], ["Br", "4i", 0.3704, 0, 0.2602], ["Br", "8j", 0.1224, 0.2364, 0.2599]], "relaxed_in": "r²SCAN+rVV10", "starting_structure": "a calculated one from the Alexandria database"}, "values": {"sites": {"Li": {"Vzz_1e21_V_per_m2": 0.059, "asymmetry": 0.12, "isotope": "7Li", "quadrupole_coupling_size_MHz": 0.057, "highest_NQR_line_MHz": 0.029}, "Cd1": {"Vzz_1e21_V_per_m2": 3.99, "asymmetry": 0.04}, "Cd2": {"Vzz_1e21_V_per_m2": -3.22, "asymmetry": 0.04}, "Br1": {"Vzz_1e21_V_per_m2": 1.51, "asymmetry": 0.54, "Vzz_axis": "at 13° to its shortest bond (to Li)", "isotope": "79Br", "quadrupole_coupling_size_MHz": 11.3, "highest_NQR_line_MHz": 5.91}, "Br2": {"Vzz_1e21_V_per_m2": -17.4, "asymmetry": 0.04, "Vzz_axis": "at 54° to its shortest bond (to Li)", "isotope": "79Br", "quadrupole_coupling_size_MHz": 130, "highest_NQR_line_MHz": 64.8}, "Br3": {"Vzz_1e21_V_per_m2": -18.1, "asymmetry": 0.15, "Vzz_axis": "at 57° to its shortest bond (to Li)", "isotope": "79Br", "quadrupole_coupling_size_MHz": 135, "highest_NQR_line_MHz": 67.7}}}, "ground_state": {"method": "r²SCAN+rVV10", "program": "dft", "energy_above_hull_meV_per_atom": 28, "magnetic_order": "none"}, "notes_on_the_results": {"notes": ["By Löwdin's projections, Br1's p orbital along the axis of Vzz holds 1.88 electrons, and the two across it 1.89 each on average; Br2's p orbital along the axis of Vzz holds 1.96 electrons, and the two across it 1.85 each on average; Br3's p orbital along the axis of Vzz holds 1.96 electrons, and the two across it 1.85 each on average. These counts move charge from anions to cations, so they compare only between sites with like neighbours, and to about 0.03 electron. In our tests an imbalance of under 0.2 electron followed the gradient poorly."]}, "run_times": {"this_property": ["r²SCAN+rVV10 single point with electric field gradients (13 atoms, 126 k-points): 15 s on 16 vCPUs (Intel Xeon).", "r²SCAN+rVV10 single point (13 atoms, 126 k-points): 15 s on 16 vCPUs (Intel Xeon).", "Together these used 8.0 vCPU-minutes."]}}